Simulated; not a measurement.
{"property": "capture of carriers at a defect's level", "host": "wurtzite GaN", "formula": "GaN", "space_group": "P6_3mc", "defect": "As on a site of N next to Mn on a site of Ga", "symbol": "As_N–Mn_Ga", "level": "(0/-1)", "series": ["Capture at the levels of As_N–Mn_Ga in wurtzite GaN", "Capture at the (0/-1) level of As_N in wurtzite GaN, alone and with a neighbouring defect", "Capture at the (0/-1) level of Mn_Ga in wurtzite GaN, alone and with a neighbouring defect"], "method": "Every value is calculated by DFT, and not measured, in our plane-wave PAW DFT code. Each is under its method's name: the screened hybrid HSE06; DD-r²SCAN, which is r²SCAN with a share of 1/ε∞ = 0.184 of unscreened exact exchange; the middle-range hybrid HISS; or plain r²SCAN, whose gap is too narrow. The cell has 156 sites, on r²SCAN's lattice, with one mean-value k-point and smooth cutoffs centred on 480 eV (HSE06 and HISS) and 510 eV (DD-r²SCAN and r²SCAN). Each charge's start came from a search of many sites, shapes and spins in r²SCAN and HSE06, on an earlier build. HSE06 relaxed those starts. To find two states that a downhill path joins, one charge's structure is then given the other charge and relaxed. Each method relaxed both states at those spins, and followed each along the line through the minima, with closed shells kept unpolarised. Lower electronic states were searched for at both minima's structures, and not at the other points. The points take a looser SCF tolerance than the default, which moved a test's energy by under 0.2 meV. Where the carrier leaves its orbital on the defect, the difference of the two curves is extended as a straight line. Levels have Kumagai and Oba's correction (Phys. Rev. B 89, 195205), and count from that method's own band edges. The ions beyond the cell are added, as a second vibration that a point charge displaces, to the relaxation energies, Huang–Rhys factors, light, barriers and cross-sections. Cross-sections follow Alkauskas, Yan and Van de Walle (Phys. Rev. B 90, 075202), on each method's anharmonic curves. All take HSE06's electron–phonon coupling with the bands within 26 meV of the edge, uncorrected for the cell's charge, and a point charge's Sommerfeld factor at HSE06's harmonic mean mass. That analysis is by our own code. There is no spin–orbit coupling, dispersion term, vibrational entropy or narrowing of the gap by vibrations.", "lab_check": {"result": "This kind missed most of the marks that were set before it was compared with measurements. Only its levels passed. The figures are HSE06's, mostly for Si, Ge and GaN, and no gate oxide or silicon nitride was checked.", "levels": "Passed in HSE06 and DD-r²SCAN, and missed in the other two. 55 of 57 were found, and missed by 0.13 eV on average (10% of the gap), and by up to 0.67. DD-r²SCAN's missed by 0.13, HISS's by 0.18 and r²SCAN's by 0.28. Differences within a host missed by 0.14 eV, which is 90% of their mean size, though those over 0.2 eV had the right sign in 93% of pairs. The only three in oxides (Ga₂O₃ and ZnO) were all about 0.4 eV too shallow (34 to 71% of their depth). HSE06's gaps of GaN and AlN are 8% too narrow, and the other hybrids' 5 to 16% too wide. Oxides' gaps may be further off.", "relaxation_energies": "Missed. 20 were too large by 0.17 eV on average (53% of the measured mean), as an offset and not a factor, and the other hybrids' were larger still. In GaN about 0.07 eV of that comes from how the measured ones are defined. Changes within a host were good to 28%, and those over 0.1 eV had the right sign in 96% of pairs. Ten phonon energies were 37% too low, largely as they leave out the ions beyond the cell.", "light": "Missed. All 16 energies were too low, by 0.45 eV on average (17%; DD-r²SCAN's missed by 12% and HISS's by 11%) and by up to 1.3 in ZnO, though changes over 0.2 eV within a host all had the right sign. Ten widths in GaN were within 11% on average, but their order was unreliable.", "cross_sections": "Missed badly. 30 of 44 got a value. The 16 that release under three times their relaxation energy were off by a median factor of 10, and by up to 10⁵. The other 14 were off by a median factor of about 6,000, and by up to 10¹⁰ or more, nearly all too low, as were all 7 at attractive centres.", "barriers": "Missed. The cross-sections' own had a value for only 11, which missed by 0.02 eV on average, or as much as their size. Of the 16 classical barriers on the curves, 8 were under 0.1 eV, and the rest were 0.12 to 2.3 eV. So a high barrier or a small cross-section here doesn't show that the real capture is slow."}, "known_error": "A random sample, of 69 levels of 25 defects, was repeated in HSE06 in a cell about twice as large, at one k-point. In gaps over 2 eV the levels moved by 0.3% of the gap on average, the relaxation energies by 1.5% of their mean and the barriers by 5% of theirs. In narrower gaps those were 1.3%, 7% and 27%, the last mostly in a few cases. Cross-sections typically moved under twofold, but at worst by over 10⁵ (in Ge). By the later, fuller set of those repeats, about one in nine distances between the minima, and one in seven Huang–Rhys factors, moved by 10% or more. Searching 26 crossings in all coordinates changed their barriers by about 20% of their mean, and lowered 5 by over 0.1 eV. In a small cell, VASP's HSE06 repeated 172 sums of the two relaxation energies to 0.3% of their mean in the wider gaps, and to 0.5% in the narrower. In one more it ended in another electronic state, and was 55% higher. A barrier that rests on an extended curve is rough. Searching 61 defects again, with three times the random moves, found a lower state at 7 of their 183 stable charges (4%).", "definitions": "Q is the mass-weighted distance along the straight line from the higher charge's minimum (x = 0) to the lower's (x = 1). A charge's relaxation energy is its energy at the other's structure above its own minimum. Its phonon energy is from the cell's curvature along Q about that minimum, and its Huang–Rhys factor counts the phonons in its relaxation. A barrier on the curves is the least classical energy at which the two states meet, with the carrier at its band's edge. Tunnelling or a crossing off the line can make a real activation energy far lower, and a repulsive centre's field adds to it. Marcus's is (released − λ)²/4λ, for the mean relaxation energy λ, where the two are within twofold. A capture is inverted if it releases more than the final charge's relaxation energy. Light's energies are vertical ones, between the level and that band's edge. They're given where they lie in the gap and both charges keep the carrier on the defect, and don't show that it glows. A width is at half height, for a Gaussian. It takes one vibration along the line for all those in the cell, and so is narrower than they would give wherever soft and stiff ones both take part. A cross-section is for direct capture by many phonons alone, into one final structure, and is the coefficient over √(3kT/m), with the density-of-states mass. It leaves out capture through excited or hydrogen-like states, other vibrations, Auger capture and light, so a real one can be far larger. The carrier is taken to be in its band, though many oxides trap holes by themselves. A host's atom between the sites, with an empty site beside it, has sometimes just swung aside by about 1 Å, with its bonds whole. A small v is a vacancy.", "band_gap_eV": {"HSE06": 3.21, "DD-r²SCAN": 3.69, "HISS": 4.06, "r²SCAN": 2.36}, "level_above_valence_band_eV": {"HSE06": 2.49, "DD-r²SCAN": 2.66, "HISS": 2.66, "r²SCAN": 2.22}, "distance_between_the_minima_u½Å": {"HSE06": 1.61, "DD-r²SCAN": 1.51, "HISS": 1.5, "r²SCAN": 1.54}, "longest_move_of_an_atom_Å": {"HSE06": 0.1, "DD-r²SCAN": 0.1, "HISS": 0.1, "r²SCAN": 0.1}, "part_of_each_relaxation_energy_from_ions_beyond_the_cell_eV": 0.14, "states": [{"charge": 0, "net_spin_μB": 4, "structure_in_HSE06": "One As lies on a 4-fold site of N, with 3 Ga at 2.30 Å and 1 Mn at 2.31 Å. One Mn lies 0.60 Å from a 4-fold site of Ga, with 4 N at 1.99 to 2.53 Å and 1 As at 2.31 Å. Those two atoms are 2.31 Å apart.", "relaxation_energy_eV": {"HSE06": 0.49, "DD-r²SCAN": 0.48, "HISS": 0.51, "r²SCAN": 0.45}, "phonon_energy_meV": {"HSE06": 34, "DD-r²SCAN": 36, "HISS": 37, "r²SCAN": 33}, "Huang_Rhys_factor": {"HSE06": 12.0, "DD-r²SCAN": 11.0, "HISS": 11.0, "r²SCAN": 11.0}}, {"charge": -1, "net_spin_μB": 5, "structure_in_HSE06": "One As lies on a 4-fold site of N, with 3 Ga at 2.25 Å and 1 Mn at 2.35 Å. One Mn lies 0.54 Å from a 4-fold site of Ga, with 3 N at 2.05 Å and 1 As at 2.35 Å. Those two atoms are 2.35 Å apart.", "relaxation_energy_eV": {"HSE06": 0.5, "DD-r²SCAN": 0.5, "HISS": 0.53, "r²SCAN": 0.45}, "phonon_energy_meV": {"HSE06": 34, "DD-r²SCAN": 36, "HISS": 38, "r²SCAN": 33}, "Huang_Rhys_factor": {"HSE06": 12.0, "DD-r²SCAN": 11.0, "HISS": 12.0, "r²SCAN": 11.0}}], "electron_capture": {"reaction": "As_N–Mn_Ga(0) + e⁻ → As_N–Mn_Ga(-1)", "centre": "neutral", "energy_released_eV": {"HSE06": 0.72, "DD-r²SCAN": 1.03, "HISS": 1.4, "r²SCAN": 0.15}, "barrier_on_the_curves_eV": {"HSE06": 0.03, "r²SCAN": 0.05}, "Marcus's_barrier_eV": {"HSE06": 0.03, "DD-r²SCAN": 0.15, "HISS": 0.37, "r²SCAN": 0.05}, "emitted_light_eV": {"HSE06": 0.23, "DD-r²SCAN": 0.54, "HISS": 0.87}, "its_width_at_0_K_eV": {"DD-r²SCAN": 0.38, "HISS": 0.39}, "absorbed_light_that_frees_the_carrier_eV": {"HSE06": 1.21, "DD-r²SCAN": 1.52, "HISS": 1.91, "r²SCAN": 0.6}, "direct_multiphonon_cross_section_at_300_K_cm²": {"HSE06": 4.3e-16, "DD-r²SCAN": 3.2e-17, "HISS": 5.9e-19, "r²SCAN": 7.3e-17}, "its_range_among_the_hybrids_in_decades": 2.9, "in_HSE06": {"coupling_eV_per_u½Å": 0.014, "coupling_taken_at": "As_N–Mn_Ga(-1)", "Sommerfeld_factor_at_300_K": 1.0, "coefficient_at_300_K_cm³_per_s": 1.1e-08, "cross_section_cm²": {"150 K": 5.2e-16, "450 K": 3.8e-16}, "its_activation_energy_near_300_K_eV": -0.01}}, "hole_capture": {"reaction": "As_N–Mn_Ga(-1) + h⁺ → As_N–Mn_Ga(0)", "centre": "attractive", "energy_released_eV": {"HSE06": 2.49, "DD-r²SCAN": 2.66, "HISS": 2.66, "r²SCAN": 2.22}, "barrier_on_the_curves_eV": {"DD-r²SCAN": "over 2.5", "HISS": "over 2.5"}, "Marcus's_barrier_eV": {"HSE06": 2.03, "DD-r²SCAN": 2.39, "HISS": 2.21, "r²SCAN": 1.72}, "emitted_light_eV": {"HSE06": 2.0, "DD-r²SCAN": 2.17, "HISS": 2.15, "r²SCAN": 1.76}, "its_width_at_0_K_eV": {"HSE06": 0.37, "DD-r²SCAN": 0.37, "HISS": 0.38, "r²SCAN": 0.36}, "absorbed_light_that_frees_the_carrier_eV": {"HSE06": 2.99, "DD-r²SCAN": 3.15, "HISS": 3.19}, "doubts_on_the_cross_section": "In HSE06 the capture releases over three times its relaxation energy, where one vibration gives far too little, and other routes usually take over. The coupling along the line is very weak, as it is where symmetry forbids it, so other vibrations, or a band just past the edge, may carry the capture. An attractive centre often captures much faster through its hydrogen-like states.", "direct_multiphonon_cross_section_at_300_K_cm²": {"HSE06": "under 1e-24", "DD-r²SCAN": "under 1e-24", "HISS": "under 1e-24", "r²SCAN": "under 1e-24"}, "in_HSE06": {"coupling_eV_per_u½Å": 0.0009, "coupling_taken_at": "As_N–Mn_Ga(0)", "Sommerfeld_factor_at_300_K": 12.0}}, "agreement_between_methods": {"the_level_lies": {"in the gap's upper half": "HSE06, DD-r²SCAN, HISS and r²SCAN"}, "the_lower_barrier_on_the_curves_is": {"the electron's": "HSE06, DD-r²SCAN, HISS and r²SCAN"}, "the_electron's_capture_is": {"inverted": "HSE06, DD-r²SCAN and HISS", "not inverted": "r²SCAN"}, "the_hole's_capture_is": {"inverted": "HSE06, DD-r²SCAN, HISS and r²SCAN"}, "range_of_λ_among_the_hybrids_as_percent_of_its_mean": 5}, "atoms_in_HSE06": {"orbital_that_takes_the_carrier": "By Löwdin's projections at x = 0.5 and one k-point, which can make like atoms differ, it has 35% on As1 (mostly p), 28% on Mn1 (mostly d), 5% on N1 (mostly p), 5% on N2 (mostly p) and 5% on N3 (mostly p), and 2% on the half of the atoms that is furthest from the defect.", "bonds_and_near_distances_that_change_most_Å_from_0_to_-1": ["N4–Mn1 2.533 → 2.683", "N1–Mn1 1.994 → 2.051", "N2–Mn1 1.995 → 2.052", "N4–Ga4 2.014 → 1.957", "N3–Mn1 1.996 → 2.051", "As1–Mn1 2.308 → 2.353"], "columns": "atom | place at x = 0, in Å from the defect's middle | move to x = 1, in Å | moments at x = 0 and 1, in μB | Bader charges likewise", "nearest_atoms": ["As1 | 0.00 0.00 1.15 | 0.00 0.00 0.10 | -0.12 0.09 | -0.86 -1.07", "Mn1 | 0.00 0.00 -1.15 | 0.00 0.00 0.06 | 3.78 4.29 | 1.34 1.23", "N1 | 1.73 0.99 -1.26 | 0.04 0.02 -0.05 | 0.05 0.07 | -1.68 -1.72", "N2 | -1.73 0.99 -1.26 | -0.04 0.02 -0.05 | 0.05 0.07 | -1.68 -1.72", "N3 | 0.00 -1.99 -1.26 | 0.00 -0.05 -0.05 | 0.05 0.07 | -1.68 -1.72", "Ga1 | -1.82 1.04 2.09 | 0.01 -0.01 0.04 | 0.00 0.02 | 1.49 1.46", "Ga2 | 0.00 -2.10 2.09 | 0.00 0.02 0.04 | 0.00 0.02 | 1.49 1.46", "Ga3 | 1.82 1.04 2.09 | -0.01 -0.01 0.04 | 0.00 0.02 | 1.49 1.46", "N4 | 0.00 0.00 -3.69 | 0.00 0.00 -0.09 | 0.02 0.04 | -1.71 -1.70", "Ga4 | 0.00 0.00 -5.70 | 0.00 0.00 -0.04 | 0.00 0.01 | 1.68 1.68"]}, "curves_in_HSE06": {"columns": "x | Q in u½Å | the cell's energy in eV above its own minimum, of As_N–Mn_Ga(0) | of As_N–Mn_Ga(-1). Brackets mark a point that the curve leaves out, as one charge's electrons are changing their state there or before it, and a dash one that wasn't obtained.", "points": ["-2.67 | -4.30 | 2.607 | –", "-1.97 | -3.18 | 1.405 | (2.926)", "-1.30 | -2.09 | 0.604 | 1.863", "-0.64 | -1.02 | 0.142 | 0.947", "0.00 | 0.00 | 0.000 | 0.355", "0.25 | 0.40 | 0.022 | 0.200", "0.50 | 0.80 | 0.086 | 0.089", "0.75 | 1.21 | 0.194 | 0.022", "1.00 | 1.61 | 0.343 | 0.000", "1.63 | 2.62 | 0.897 | 0.139", "2.30 | 3.71 | 1.772 | 0.598", "3.00 | 4.82 | 2.956 | 1.397", "3.73 | 6.01 | 4.505 | 2.596"]}, "host_crystal": {"primitive_cell_Å": ["3.1839 0.0000 0.0000", "-1.5920 2.7574 0.0000", "0.0000 0.0000 5.1846"], "supercell_matrix": [[3, -1, 1], [-2, -3, 2], [1, -2, -2]], "nearest_image_Å": 12.6, "means_over_directions_in_r²SCAN": {"optical_permittivity": 5.43, "static_permittivity": 9.95, "mean_longitudinal_optical_phonon_meV": 91}, "masses_of_one_band_and_valley_in_HSE06": {"electron": {"density_of_states": 0.2, "harmonic_mean": 0.2}, "hole": {"density_of_states": 1.4, "harmonic_mean": 0.51}}}, "run_times": ["HSE06 relaxation and search for lower electronic states in our DFT code, 3 runs (156 atoms): 28 to 39 s each on one H100.", "HSE06 in our DFT code: both charges' relaxations, the points of both curves, and the searches for lower electronic states (156 atoms): 222 s on one H100.", "HSE06 relaxation of the perfect supercell, and band edges in the primitive cell, in our DFT code (156 atoms): 19 s on one H200.", "HSE06 electron–phonon couplings with the band edges in our DFT code (156 atoms): 158 s on one H100.", "DD-r²SCAN in our DFT code: both charges' relaxations, the points of both curves, and the searches for lower electronic states (156 atoms): 302 s on one H100.", "DD-r²SCAN relaxation of the perfect supercell, and band edges in the primitive cell, in our DFT code (156 atoms): 17 s on one H200.", "HISS in our DFT code: both charges' relaxations, the points of both curves, and the searches for lower electronic states (156 atoms): 303 s on one H100.", "HISS relaxation of the perfect supercell, and band edges in the primitive cell, in our DFT code (156 atoms): 28 s on one H200.", "r²SCAN in our DFT code: both charges' relaxations, the points of both curves, and the searches for lower electronic states (156 atoms): 1,183 s on 32 vCPUs (Intel Xeon 6975P-C).", "r²SCAN relaxation of the perfect supercell, and band edges in the primitive cell, in our DFT code (156 atoms): 12 s on one H200."]}